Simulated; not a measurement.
{"formula": "Rb3LiNp2Se6", "space_group": "C2/m", "property": "Mössbauer parameters", "of": {"nucleus": "237Np"}, "method": {"name": "r²SCAN+rVV10", "program": "dft", "known_error": "In our tests its isomer shifts missed 6 measured ones by 6 mm/s on average, of a range of 92."}, "notes": ["The parameters are for atoms at rest. They are calculated with harder PAW data than usual. Velocities are for the γ ray of 59.54 keV. The coupling is eQVzz, for the ground level's tabulated quadrupole moment Q of +3886 mb (Stone, IAEA, INDC(NDS)-0833, 2021).", "The isomer shift is against NpAl₂, from the density at the nucleus by a straight line that is fitted to the measured shifts of 6 sites. So few sites, of which only one is in a metal, make the known error itself unsure. The one of Np(VI) was missed by 16 mm/s when it was left out of the fit. We haven't compared this nucleus's calculated couplings with measured ones.", "Spin–orbit coupling is left out, which can move the gradients at and beside Np. In our tests it moved some heavy elements' by next to nothing, and Bi's in Bi₂Se₃ by over half.", "The gradients are those of the magnetic state, whose order, uneven filling of the orbitals or slight distortion can give a site a gradient or an asymmetry that the structure's symmetry forbids.", "The remaining notes are on the crystal's structure and ground state.", "A partly filled 5f shell has several states in r²SCAN, and a calculation can end in one that is up to 0.1 eV per atom above the lowest, with another gap and another ranking of the magnetic orders.", "The ground state's moments on neptunium are the spins alone, without the orbital moments that spin–orbit coupling brings. The real moments on neptunium, and their order, may be quite different, or they may vanish.", "r²SCAN puts the filled 5f levels of neptunium too high and the empty ones too low, so the real gap may be much wider than r²SCAN's.", "With spin–orbit coupling a gap in r²SCAN+rVV10 is usually too narrow, so it needn't be nearer the real one than the gap without.", "r²SCAN+rVV10 can choose the wrong magnetic order, or give one to a crystal that really has none."], "caution": "The crystal's structure or ground state is in some doubt; see the notes after the results.", "values": {"sites": {"Np": {"isomer_shift_mm_per_s": 1, "quadrupole_coupling_mm_per_s": null}}}, "structure": {"cell": {"a": 7.307, "b": 12.669, "c": 8.2, "beta": 107.08}, "sites": [["Rb", "2a", 0, 0, 0], ["Rb", "4g", 0, 0.3413, 0], ["Li", "2d", 0, 0.5, 0.5], ["Np", "4h", 0, 0.1673, 0.5], ["Se", "4i", 0.2197, 0, 0.6917], ["Se", "8j", 0.2391, 0.3264, 0.6972]], "relaxed_in": "r²SCAN+rVV10", "starting_structure": "a calculated one from the Alexandria database"}, "ground_state": {"method": "r²SCAN+rVV10", "program": "dft", "energy_above_hull_meV_per_atom": 11, "magnetic_order": "antiferromagnetic"}, "notes_on_the_results": {"notes": ["At Np the calculation gives a quadrupole coupling eQVzz of +25.89 mm/s, from Vzz = +13.2 at 56° to its shortest bond (to Se) and η = 0.35, with Vzz in 10²¹ V/m².", "No quadrupole coupling is given as a value, since the f shell may be partly filled, and this calculation can't be relied on for which of its orbitals are filled.", "No hyperfine field is given, since at Np it usually comes mostly from the 5f electrons' orbital moment, which needs spin–orbit coupling.", "The remaining notes are on the crystal's structure and ground state.", "The ground state's band edges weren't searched for again with spin–orbit coupling, so its gap with that may be too wide."]}, "run_times": {"this_property": ["r²SCAN+rVV10 single point with electric field gradients (24 atoms, 72 k-points, spin-polarised, 800 eV cutoff): 33 min on 32 vCPUs (Intel Xeon)."]}}